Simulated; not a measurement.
{"film": "amorphous ZnSnO₃", "guest": "Ta", "charge": "+5", "method": "Plane-wave PAW DFT in our DFT code, at Γ, in fixed periodic cells with one added atom of the guest. Many starts were proposed by a learned potential, and r²SCAN found every structure here, with a cutoff of 330 eV, coarse grids and a held total spin. Energies are single points at those structures, with a free spin and the program's search for lower electronic states, in r²SCAN, r²SCAN+rVV10 and PBEsol at 570 eV, and in HSE06 and DD-PBE0 at 510 eV. (The cutoffs are smooth, and the program's warnings quote their upper ends, 10% higher.) Another method may prefer another site, spin or path than r²SCAN's. DD-PBE0 is PBE0 with 1/ε∞ of exact exchange, here 0.24. A full shell with a wide gap was tested for a magnetic state only in r²SCAN. There is no spin–orbit coupling, and no thermal or zero-point term. A cell's highest filled and lowest empty Kohn–Sham levels are given where they lie at the guest, shifted for its images, which can put them outside the gap.", "cells": "The film is modelled by 6 periodic cells, with no surface, which were chosen from 8 for a low energy and a wide gap. First the learned potential PET-MAD-S 1.6 quenched them from the melt at a median rate of about 60 K/ps, with springs to keep hot anions from pairing. r²SCAN, in an earlier build of our DFT code, then aged each by keeping whichever of over 100 local disturbances lowered it, and r²SCAN+rVV10 relaxed it to zero stress. This record uses 2 of them.", "check_against_measurements": "This film and charge haven't been checked. In the method's main check, which it missed, singly charged ions' barriers in SiO₂ and As₂Se₃ were about a quarter too low. Six looser comparisons were from 56% too low to 31% too high, and four disputed or doubtful measurements were missed by factors of 2 to 9.", "known_errors": "Cells' barriers scatter by a median 21% of their mean. A missed chain leaves a barrier too high, and a missed site too low. Searched twice as hard from another seed, 11 barriers under 2.8 eV moved by a mean of 7% (37% at worst). Higher ones are usually too high: 11 moved by a mean of 12% (39% at worst), mostly downwards. The RPA, at r²SCAN's structures, differed from 113 full shells' barriers by a mean of 4%, and VASP's r²SCAN from 14 barriers by 1%. In cells four times as large, 9 barriers at charge +1 moved by a mean of 1.4%, and 3 other saddles weren't found again. Real films have rarer and deeper traps, and other defects, than a few small cells do.", "film_alone": {"atoms_in_a_cell": {"O": 63, "Sn": 21, "Zn": 21}, "density_g_per_cm3": 6.42, "r²SCAN_permittivity_at_Γ_as_a_median_of_three_cells": {"static": 15.03, "optical": 4.12}, "gap_at_Γ_eV": {"r²SCAN": 1.27, "r²SCAN+rVV10": 1.23, "PBEsol": 0.72, "HSE06": 2.41, "DD-PBE0": 3.04}}, "definitions": "A cell's barrier is the highest top on the lowest chain of hops found that takes the guest from its lowest site to a site at least 10 Å away, and counts from the lowest site. The search, in r²SCAN, pulled the guest from the low sites in many directions, ran elastic bands between some of them, converged the saddles that mattered, and relaxed to both sides of each. The other methods were run only at the first site and r²SCAN's one or two highest tops, so they can miss their own highest. It's that atom's own barrier, with no field and no other defect. The charge is the whole cell's, and the barrier has no correction for its images. The film's strain energy is that of its atoms as they stand, with the guest taken away, over the untouched film. Its lasting change compares the last site with the first, each emptied and relaxed. Two of the film's atoms count as bonded up to 0.33 Å over their covalent radii's sum, unless both are Si, Ge, B or P and they share two or more N, O or C neighbours. A bond is listed as broken or made only if their distance also changes by over 0.5 Å, and a metal's contacts with metals, Si or Ge aren't listed.", "this_charge's_mean_energy_over_the_stablest_at_mid-gap_eV": {"r²SCAN": 0.0, "HSE06": 0.0}, "mean_barrier_eV": {"r²SCAN": 5.53, "r²SCAN+rVV10": 5.53, "PBEsol": 5.0, "HSE06": 5.54, "DD-PBE0": 5.55}, "methods_spread_percent_of_r²SCAN's": 10, "methods_agree_on_the_cells'_order": true, "rates": {"about": "log₁₀ of the rate a second of such a move, from each method's mean barrier, with an assumed prefactor of 10¹³ a second, no field, and the film and the charge unchanged. An error of 0.2 eV is 1.5 powers of ten at 400 °C.", "100 °C": {"r²SCAN": -61.7, "r²SCAN+rVV10": -61.7, "PBEsol": -54.5, "HSE06": -61.8, "DD-PBE0": -62.0, "r²SCAN's_slowest_and_fastest_cells": [-62.8, -60.7]}, "400 °C": {"r²SCAN": -28.4, "r²SCAN+rVV10": -28.4, "PBEsol": -24.4, "HSE06": -28.5, "DD-PBE0": -28.6, "r²SCAN's_slowest_and_fastest_cells": [-29.0, -27.8]}}, "by_cell": {"cell 1": {"search": "7 paths that a learned potential proposed, 254 pulls and 5 bands met 202 sites and 47 converged saddles, in 15,761 force calls, of which the last 5,244 gained little or nothing.", "barrier_eV": {"r²SCAN": 5.46, "r²SCAN+rVV10": 5.47, "PBEsol": 4.9, "HSE06": 5.52, "DD-PBE0": 5.52}, "r²SCAN": {"lowest_site": {"film's_bonds_changed": {"broken": {"Zn–O": 6}, "made": {"Zn–O": 6}}, "neighbours_Å": "O 1.86, O 1.87, O 1.93, O 1.95, O 2.12, O 2.64", "guest's_Bader_charge_e": 3.0, "cell's_moment_μB": 0, "film's_strain_energy_eV": 8.86, "atoms_within_3.6_Å_of_the_guest_xyz": "O -1.72 0.06 -0.70; O 0.69 -1.45 -0.96; O 0.92 1.47 -0.85; O 1.23 -0.41 1.45; O -1.13 -1.01 1.48; O -0.83 1.84 1.71; Zn -2.44 -1.81 0.24; Sn 0.36 -1.99 2.46; O 0.37 -0.38 -3.35; O -1.70 -2.60 -1.44; Zn 0.47 2.30 -2.55; O 2.22 2.24 1.53; Sn -0.28 -2.16 -2.77; Sn 2.86 2.10 -0.40"}, "highest_top": {"distance_from_the_lowest_site_Å": 9.1, "film's_bonds_changed_since_then": {"broken": {"Sn–O": 12, "Zn–O": 18}, "made": {"Zn–O": 17, "Sn–O": 13}}, "neighbours_Å": "O 1.82, O 1.86, O 1.87, O 2.05, O 2.21, O 2.85", "guest's_Bader_charge_e": 2.93, "cell's_moment_μB": 0, "film's_strain_energy_eV": 12.76, "atoms_within_3.6_Å_of_the_guest_xyz": "O 0.93 -0.01 1.57; O 0.97 1.20 -1.04; O -1.61 0.87 0.38; O -0.84 -1.87 -0.12; O 1.72 -1.27 -0.54; O -1.80 -0.49 -2.15; O 0.83 -1.09 -2.78; Zn -0.69 -2.46 1.84; Sn 2.51 -1.44 1.30; Sn 0.63 -2.75 -1.52; Sn 2.36 0.22 -2.27; Zn 1.30 3.05 -0.15; Sn -2.89 -1.59 -0.95; Zn -2.71 1.02 2.03; Sn -2.26 2.64 -0.66; O -1.25 2.28 -2.45; O -0.86 -1.22 3.25"}, "hops": [{"top_eV": 3.56, "neighbours_at_the_top_Å": "O 1.85, O 1.93, O 1.96, O 2.01, O 2.10, O 2.23", "next_site_eV": 1.49, "neighbours_there_Å": "O 1.84, O 1.92, O 1.94, O 1.98, O 2.10, O 2.30", "guest_moves_Å": 0.3, "film's_largest_move_Å": 5.0, "lesser_sites_passed": 1}, {"top_eV": 4.13, "neighbours_at_the_top_Å": "O 1.82, O 1.90, O 1.95, O 2.02, O 2.12", "next_site_eV": 1.76, "neighbours_there_Å": "O 1.89, O 1.99, O 2.04, O 2.10, O 2.11, O 2.17, O 2.68", "guest_moves_Å": 4.2, "film's_largest_move_Å": 2.9, "lesser_sites_passed": 5}, {"top_eV": 3.94, "neighbours_at_the_top_Å": "O 1.85, O 1.98, O 2.03, O 2.04, O 2.05, O 2.47", "next_site_eV": 1.22, "neighbours_there_Å": "O 1.77, O 1.87, O 2.02, O 2.06, O 2.07", "guest_moves_Å": 1.2, "film's_largest_move_Å": 2.2, "lesser_sites_passed": 2}, {"top_eV": 5.14, "neighbours_at_the_top_Å": "O 1.79, O 1.90, O 1.91, O 1.91, O 2.48, O 2.89", "next_site_eV": 3.5, "neighbours_there_Å": "O 1.82, O 1.84, O 1.91, O 1.95, O 2.29", "guest_moves_Å": 4.1, "film's_largest_move_Å": 2.4, "lesser_sites_passed": 4}, {"top_eV": 5.18, "top_is": "the highest point of a pull or a band, as no saddle converged", "neighbours_at_the_top_Å": "O 1.85, O 1.91, O 1.97, O 2.03, O 2.06, O 2.67, O 2.83", "next_site_eV": 3.78, "neighbours_there_Å": "O 1.86, O 1.91, O 2.00, O 2.06, O 2.10, O 2.12", "guest_moves_Å": 1.8, "film's_largest_move_Å": 1.5, "lesser_sites_passed": 1}, {"top_eV": 5.46, "neighbours_at_the_top_Å": "O 1.82, O 1.86, O 1.87, O 2.05, O 2.21, O 2.85", "next_site_eV": 3.61, "neighbours_there_Å": "O 1.79, O 1.93, O 2.00, O 2.08, O 2.11, O 2.31", "guest_moves_Å": 1.5, "film's_largest_move_Å": 2.5, "lesser_sites_passed": 2}], "film's_bonds_changed_at_the_end": {"broken": {"Sn–O": 9, "Zn–O": 15}, "made": {"Sn–O": 10, "Zn–O": 12}}, "lasting_change_in_the_film_eV": 0.05}}, "cell 2": {"search": "246 pulls and 11 bands met 209 sites and 9 converged saddles, in 15,662 force calls, of which the last 5,890 gained little or nothing.", "barrier_eV": {"r²SCAN": 5.61, "r²SCAN+rVV10": 5.59, "PBEsol": 5.1, "HSE06": 5.57, "DD-PBE0": 5.57}, "r²SCAN": {"lowest_site": {"film's_bonds_changed": {"broken": {"Zn–O": 11, "Sn–O": 6}, "made": {"Sn–O": 4, "Zn–O": 11}}, "neighbours_Å": "O 1.89, O 1.89, O 1.96, O 1.97, O 2.19, O 2.31", "guest's_Bader_charge_e": 3.02, "cell's_moment_μB": 0, "film's_strain_energy_eV": 9.8, "atoms_within_3.6_Å_of_the_guest_xyz": "O -0.64 1.75 -0.30; O 0.88 -1.11 1.25; O 0.64 -0.20 -1.84; O -1.38 -1.33 -0.47; O 1.81 1.16 0.38; O -1.27 0.59 1.83; Zn 2.58 -0.21 1.80; Zn -2.27 2.13 0.81; Zn -2.90 -0.35 -1.41; Zn -0.22 2.94 -1.71; O 1.59 -2.88 -1.19; O 3.44 -0.88 0.06; O -3.22 1.34 -0.69; Sn 2.98 1.62 -1.14; Zn 0.53 -2.76 2.22; Sn 1.10 -1.81 -2.90"}, "highest_top": {"distance_from_the_lowest_site_Å": 5.0, "film's_bonds_changed_since_then": {"broken": {"Zn–O": 9, "Sn–O": 7}, "made": {"Zn–O": 7, "Sn–O": 5}}, "neighbours_Å": "O 1.83, O 1.98, O 1.99, O 2.02, O 2.04, O 2.16", "guest's_Bader_charge_e": 3.0, "cell's_moment_μB": 0, "film's_strain_energy_eV": 13.68, "atoms_within_3.6_Å_of_the_guest_xyz": "O -1.25 1.05 -0.82; O 0.88 -0.44 -1.72; O 1.71 0.87 0.50; O -1.39 -1.38 0.52; O -0.38 0.41 1.96; O 1.20 -1.67 0.68; Sn 0.95 -0.95 2.59; Zn 1.59 2.58 -0.36; O -0.06 3.00 0.60; Sn -1.92 -2.38 -1.07; Sn -0.85 2.42 2.36; Sn 2.95 -0.58 -1.80; O 1.25 2.46 -2.30"}, "hops": [{"top_eV": 5.61, "neighbours_at_the_top_Å": "O 1.83, O 1.98, O 1.99, O 2.02, O 2.04, O 2.16", "next_site_eV": 2.19, "neighbours_there_Å": "O 1.82, O 1.92, O 1.94, O 2.03, O 2.14, O 2.44", "guest_moves_Å": 6.1, "film's_largest_move_Å": 2.7, "lesser_sites_passed": 7}, {"top_eV": 5.43, "top_is": "the highest point of a pull or a band, as no saddle converged", "neighbours_at_the_top_Å": "O 1.87, O 1.88, O 1.97, O 1.97, O 2.09, O 2.61, O 2.74", "next_site_eV": 2.98, "neighbours_there_Å": "O 1.93, O 2.04, O 2.04, O 2.05, O 2.06, O 2.09, O 2.34", "guest_moves_Å": 1.0, "film's_largest_move_Å": 2.1}, {"top_eV": 4.58, "top_is": "the highest point of a pull or a band, as no saddle converged", "neighbours_at_the_top_Å": "O 1.77, O 1.90, O 1.98, O 2.01, O 2.21, O 2.58", "next_site_eV": 2.13, "neighbours_there_Å": "O 1.86, O 1.92, O 1.92, O 1.99, O 2.18, O 2.36", "guest_moves_Å": 2.8, "film's_largest_move_Å": 3.2, "lesser_sites_passed": 4}, {"top_eV": 4.78, "top_is": "the highest point of a pull or a band, as no saddle converged", "neighbours_at_the_top_Å": "O 1.85, O 1.86, O 1.90, O 1.94, O 2.14", "next_site_eV": 1.31, "neighbours_there_Å": "O 1.96, O 1.96, O 1.98, O 1.98, O 2.00, O 2.01", "guest_moves_Å": 2.0, "film's_largest_move_Å": 1.8, "lesser_sites_passed": 2}, {"top_eV": 5.47, "top_is": "the highest point of a pull or a band, as no saddle converged", "neighbours_at_the_top_Å": "O 1.90, O 1.97, O 2.01, O 2.03, O 2.06, O 2.40, O 2.52", "next_site_eV": 0.11, "neighbours_there_Å": "O 1.89, O 1.94, O 1.99, O 2.00, O 2.04, O 2.23", "guest_moves_Å": 1.5, "film's_largest_move_Å": 3.0, "lesser_sites_passed": 2}, {"top_eV": 4.45, "top_is": "the highest point of a pull or a band, as no saddle converged", "neighbours_at_the_top_Å": "O 1.87, O 1.87, O 1.89, O 2.01, O 2.22, O 2.61", "next_site_eV": 2.16, "neighbours_there_Å": "O 1.84, O 1.87, O 1.91, O 1.95, O 2.18", "guest_moves_Å": 2.3, "film's_largest_move_Å": 2.5}], "film's_bonds_changed_at_the_end": {"broken": {"Sn–O": 25, "Zn–O": 30}, "made": {"Zn–O": 29, "Sn–O": 27}}, "lasting_change_in_the_film_eV": -0.32}}}, "doubts": ["Some of these results are doubtful; see the notes after them."], "notes_on_the_results": {"doubts": ["In cell 1 the guest leaves the film damaged, so a lower way probably exists, which may be a collective one."]}, "run_times": ["further relaxations at one charge, in r²SCAN at the searches' cutoff, in our DFT code, 2 runs (106 atoms): 71 to 84 s each on one H100.", "a stretch of the search for hops, in r²SCAN at the searches' cutoff, in our DFT code, 4 runs (106 atoms): 359 to 1,419 s each on one H100.", "searches for saddles and their ends with a learned potential, and not DFT, 4 runs (106 atoms): 807 to 965 s each on one shared H100.", "saddles from proposed paths, in r²SCAN at the searches' cutoff, in our DFT code (106 atoms): 215 s on one H100.", "single points in r²SCAN, with the search for lower states, in our DFT code, 8 runs (105 to 106 atoms): 159 to 859 s each on 8 vCPUs (AMD EPYC 9755).", "single points in r²SCAN, then r²SCAN+rVV10, then PBEsol, with the search for lower states, in our DFT code, 5 runs (106 atoms): 210 to 345 s each on 8 vCPUs (AMD EPYC 9755).", "single points in HSE06, then DD-PBE0, with the search for lower states, in our DFT code, 5 runs (106 atoms): 29 to 39 s each on one H100.", "relaxations of the film with the guest taken out, in r²SCAN at the searches' cutoff, in our DFT code, 2 runs (105 atoms): 526 to 886 s each on 4 vCPUs (AMD EPYC 9755)."]}